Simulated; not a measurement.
{"formula": "Pd2PtBi2", "space_group": "R-3m", "property": "relaxed structure and formation energy", "method": {"name": "r²SCAN", "program": "dft", "known_error": "On compounds other than oxides and halides in our tests, it missed measured formation enthalpies by 0.06 eV per atom and volumes by 1.6% on average. Its competing phases and elements may have used any of our builds. Put on one zero, their energies agreed within 0.13 meV per atom in nine of ten, but about one magnetic run in fifty ended in another state."}, "notes": ["A learned potential took the relaxation's first steps, and DFT finished it. No distortion of lower symmetry was looked for, except any that an order of spins or orbitals brings, so the crystal may be unstable against one.", "The values with spin–orbit coupling rest on a further run, with no atom moved. All the others leave it out. In our tests on four compounds of Pb, formation energies lay 0.12 eV per atom below measured enthalpies on average without the coupling, and 0.03 below with it.", "The hull is built from a list of measured and predicted phases of these elements, in the same method. Most of those were relaxed by a learned potential and then loosely by DFT, which in a few left the potential's cell as it was.", "In our tests the cohesive energies of 22 transition metals missed by 0.4 eV per atom on average, and a compound carries its elements' errors in proportion.", "Without spin–orbit coupling, which lowers free atoms of Tl, Pb, Bi and Po, the cohesive energy is too high.", "The states at the Fermi level are averaged over about 0.1 eV.", "The formation energy is relative to fcc Pd (ferromagnetic in r²SCAN, unlike the real metal; the moments lower that metal by about 10 meV per Pd atom), fcc Pt and rhombohedral Bi.", "Our list of phases has no other structure of this formula, so none was compared."], "structure": {"cell": {"a": 4.191, "c": 20.957}, "sites": [["Pd", "6c", 0, 0, 0.1356], ["Pt", "3a", 0, 0, 0], ["Bi", "6c", 0, 0, 0.4061]], "relaxed_in": "r²SCAN", "before_relaxation": {"source": "a calculated one from the Alexandria database", "space_group": "C2/m", "cell": {"a": 7.296, "b": 4.292, "c": 7.393, "beta": 109.62}, "sites": [["Pd", "4i", 0.137, 0, 0.4085], ["Pt", "2a", 0, 0, 0], ["Bi", "4i", 0.4101, 0, 0.2199]]}}, "values": {"formation_energy_eV_per_atom": -0.209, "energy_above_hull_meV_per_atom": 63, "cohesive_energy_eV_per_atom": 3.9, "band_gap_eV": 0.0, "states_at_fermi_level_per_eV_per_atom": 0.42, "unenhanced_sommerfeld_coefficient_mJ_per_K2_per_mol_of_atoms": 1.0, "density_g_per_cm3": 12.91, "volume_Å3_per_atom": 21.25, "magnetic_order": "none", "formation_energy_with_spin_orbit_eV_per_atom": -0.118, "band_gap_with_spin_orbit_eV": 0.0, "states_at_fermi_level_with_spin_orbit_per_eV_per_atom": 0.46, "dimensions_of_bonding": 3, "is_polar": false, "nearest_neighbours_Å": {"Pd–Bi": 2.75, "Pd–Pd": 2.75, "Pd–Pt": 2.84}, "neighbours": {"Pd": "3 Pd at 2.75 Å, 3 Bi at 2.75 Å and 1 Pt at 2.84 Å", "Pt": "2 Pd at 2.84 Å and 6 Bi at 2.86 Å", "Bi": "3 Pd at 2.75 Å and 3 Pt at 2.86 Å"}, "shortest_distances_of_other_pairs_Å": {"Bi–Bi": 3.89}, "lowest_mixture_of_other_formulas": [{"formula": "Pd5Bi2", "space_group": "C2/m", "share_of_atoms": 0.467, "formation_energy_eV_per_atom": -0.256, "structure_is_from": "the Materials Project"}, {"formula": "PtBi", "space_group": "P6_3/mmc", "share_of_atoms": 0.267, "formation_energy_eV_per_atom": -0.277, "structure_is_from": "the Materials Project"}, {"formula": "PdPtBi2", "space_group": "P-3m1", "share_of_atoms": 0.267, "formation_energy_eV_per_atom": -0.295, "structure_is_from": "the Materials Project"}], "energy_above_that_mixture_meV_per_atom": 63}, "notes_on_the_results": {"notes": ["The crystal's relaxation began in space group C2/m with 5 atoms in the primitive cell, and ended within 0.03 Å of the higher symmetry of space group R-3m.", "No lower state came from starting with parallel spins."]}, "run_times": {"relaxation_and_ground_state": ["The learned potential PET-MAD, first guess at the structure, which DFT may not use (5 atoms): 9 s on 4 vCPUs (AMD EPYC).", "r²SCAN single point, 4 runs (5 atoms): from 8 s (288 k-points, light settings) to 13 s (288 k-points, spin-polarised, light settings) on 4 vCPUs (AMD EPYC), summing to 42 s.", "r²SCAN relaxation, 2 runs (5 atoms): 7 s (375 k-points, 7 steps) and 23 s (864 k-points, 6 steps) on 16 vCPUs (AMD EPYC).", "r²SCAN single point with band energies (5 atoms, 480 k-points, bands at 554 k-points): 11 s on 16 vCPUs (AMD EPYC).", "r²SCAN single point with density of states (5 atoms, 196 k-points, 1,568-point k-mesh for the density of states): 8 s on 16 vCPUs (AMD EPYC).", "r²SCAN+SOC single point with density of states (5 atoms, 196 k-points, 1,568-point k-mesh for the density of states): 28 s on 16 vCPUs (AMD EPYC).", "Together these used 24 vCPU-minutes."]}}